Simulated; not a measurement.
{"formula": "Sn4As3", "space_group": "R-3m", "property": "relaxed structure and ground state", "method": {"name": "PBEsol", "program": "dft", "in_general": "The crystal is relaxed with density functional theory in a plane-wave PAW code, using PBEsol, a GGA functional, with spin. DFT starts from a learned potential's guess (PET-MAD or PET-OMat) where that lies near the starting structure, and from the starting structure too where the guess goes far. A few collinear magnetic orders are tried wherever a moment survives, and the relaxation keeps the starting symmetry unless such an order lowers it. All this is at 0 K, for perfectly ordered crystals, without zero-point energy, spin–orbit coupling, a Hubbard U or long-range dispersion forces."}, "structure": {"cell": {"a": 4.083, "c": 35.86}, "sites": [["Sn", "6c", 0, 0, 0.1359], ["Sn", "6c", 0, 0, 0.2887], ["As", "3a", 0, 0, 0], ["As", "6c", 0, 0, 0.4292]], "relaxed_in": "PBEsol", "starting_structure": "a calculated one from the Materials Project", "before_relaxation": {"space_group": "R-3m", "cell": {"a": 4.113, "c": 36.492}, "sites": [["Sn", "6c", 0, 0, 0.1352], ["Sn", "6c", 0, 0, 0.2891], ["As", "3a", 0, 0, 0], ["As", "6c", 0, 0, 0.43]]}}, "values": {"volume_Å3_per_atom": 24.66, "density_g_per_cm3": 6.73, "formation_energy_eV_per_atom": -0.091, "band_gap_eV": 0.0, "magnetic_order": "none"}, "measured": ["Measured at an unlisted temperature: a = 4.083 Å and c = 36.002 Å (Philosophical Magazine, Serie 7 20, 913, 1935; COD 1010003). Cells that old were often given in kX units, and so may be 0.2% too short. The relaxed volume is 0.4% smaller. Only the cell is compared, since that entry's coordinates are uncertain."], "notes_on_the_results": {"notes": ["Relaxed Sn₄As₃: space group R-3m, 7 atoms in the primitive cell, 24.66 Å³ per atom, 6.73 g/cm³", "Neighbours: Sn1 has 3 As at 2.76 Å and 3 Sn at 3.23 Å. Sn2 has 6 As (3 at 2.85 and 3 at 2.99 Å) [SnAs₆ octahedron]. As1 has 6 Sn at 2.85 Å. As2 has 6 Sn (3 at 2.76 and 3 at 2.99 Å).", "Formation energy: −0.091 eV per atom, from white Sn (space group I4_1/amd; PBEsol puts this form 26 meV per atom lower than grey Sn) and grey As (space group R-3m).", "Magnetism: no moments survive from a start with parallel spins.", "Band gap (PBEsol): none, so it is a metal. The density of states at the Fermi level, averaged over about 0.1 eV, is 0.28 per eV per atom."]}, "run_times": {"this_calculation": ["The learned potential PET-MAD, first guess at the structure, which DFT may not use (7 atoms): 8 s on 4 vCPUs (AMD EPYC).", "PBEsol single point, 4 runs (7 atoms): from 5 s (196 k-points, light settings) to 26 s (675 k-points) on 4 vCPUs (Intel Xeon), summing to 74 s.", "PBEsol relaxation (7 atoms, 256 k-points, 7 steps): 49 s on 4 vCPUs (Intel Xeon).", "PBEsol relaxation (7 atoms, 675 k-points, 4 steps): 6 s on 16 vCPUs (AMD EPYC).", "PBEsol single point with band energies (7 atoms, 338 k-points, bands at 140 k-points): 17 s on 4 vCPUs (AMD EPYC).", "Together these used 11 vCPU-minutes."]}}